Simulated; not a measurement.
{"formula": "HoRu2Ge2", "space_group": "I4/mmm", "property": "Bader charges", "method": {"name": "r²SCAN, with Bader's analysis of the density", "program": "our DFT code", "known_error": "In our tests on ten compounds of lanthanides with 4f in the core, our DFT code's charge on the lanthanide was 0.03 to 0.08 e higher than VASP's, and no other element's differed by more."}, "notes": ["A Bader charge is not an oxidation state: in a salt it's usually smaller, and in an alloy it also counts how the atoms share the space.", "Our own script averages the atoms' charges, and gives any maximum of the density on a bond between two like atoms of a non-metal or metalloid to those atoms.", "Electrons between the atoms, as in an electride, count as an atom's unless the density has a maximum there.", "The remaining notes are on the crystal's structure and ground state.", "Ho is calculated as trivalent, with its 4f electrons held in the core, so their moment and levels are left out. Its PAW file is pslibrary's, regenerated with an added f projector that was set by agreement with VASP."], "structure": {"cell": {"a": 4.232, "c": 9.752}, "sites": [["Ho", "2a", 0, 0, 0], ["Ru", "4d", 0, 0.5, 0.25], ["Ge", "4e", 0, 0, 0.3696]], "relaxed_in": "r²SCAN", "starting_structure": "a calculated one from the Materials Project"}, "values": {"mean_charges_e": {"Ho": 1.72, "Ru": -0.67, "Ge": -0.19}, "mean_basin_volumes_Å3": {"Ho": 16.3, "Ru": 18.9, "Ge": 16.6}}, "ground_state": {"method": "r²SCAN", "program": "our DFT code", "energy_above_hull_meV_per_atom": 0, "magnetic_order_without_4f_moments": "none"}, "run_times": {"this_property": ["Our DFT code, r²SCAN single point with Bader charges (5 atoms, 972 k-points): 15 s on 4 vCPUs (AMD EPYC)."]}}